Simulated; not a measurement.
{"formula": "TiNi14Ga", "space_group": "P4/mmm", "property": "orbital make-up of the electronic states", "method": {"name": "r²SCAN, with Löwdin's projections of the states", "program": "our DFT code", "known_error": "In our tests on 61 crystals, our DFT code and VASP agreed within 0.05 eV on a centre and 1 point on a share nine times in ten, but another choice of orbitals often changes a share by 10 to 60% of itself, and typically moves a centre by 0.1 eV, or by 0.3 for an early metal's d and 0.7 for a metal's p."}, "notes": ["Our DFT code projects the states on free atoms' orbitals, made orthogonal by Löwdin's method, and our own script averages over energy, so counts and shares are approximate.", "A shell's centre is the mean energy of the middle 80% of its filled states, over all its element's atoms, and its marks are the means around their 10% and 90% points. Its count includes its share of the bonds, so a formally empty shell has one too.", "Energies are from the Fermi level, and states are counted down to −12 eV, or −17 for Ti 3d, Ga 4s and Ga 4p. A shell may have gaps between its marks, so its centre is a mean and needn't be a level. Weight in a distant band can pull a mark far out, and the centre too.", "Densities of states are of both spins, and are converged to about 5%, except beside narrow peaks and in dips. Those at the Fermi level are averaged over about 0.1 eV, so beside a steep edge they take in its tail.", "The rest of the states lies in shells that aren't named, such as most elements' outer s, or in no orbital, as between the atoms. Most metals' empty p shells aren't projected on, so their neighbours' counts and shares take in part of that weight.", "The remaining notes are on the crystal's structure and ground state.", "r²SCAN can give a metal moments that are too large, or that the real one lacks, and can choose the wrong order."], "structure": {"cell": {"a": 4.973, "c": 7.052}, "sites": [["Ti", "1a", 0, 0, 0], ["Ni", "1b", 0, 0, 0.5], ["Ni", "1d", 0.5, 0.5, 0.5], ["Ni", "2e", 0, 0.5, 0.5], ["Ni", "2f", 0, 0.5, 0], ["Ni", "8r", 0.2503, 0.2503, 0.2565], ["Ga", "1c", 0.5, 0.5, 0]], "relaxed_in": "r²SCAN", "starting_structure": "a calculated one from the Alexandria database"}, "values": {"filled_shells": {"Ti 3d": {"electrons_per_atom": 3.0, "centre_eV": -2.8, "lower_mark_eV": -4.9, "upper_mark_eV": -0.7}, "Ni 3d": {"electrons_per_atom": 8.8, "centre_eV": -2.25, "lower_mark_eV": -4.2, "upper_mark_eV": -0.8}, "Ga 4s": {"electrons_per_atom": 1.3, "centre_eV": -7.96, "lower_mark_eV": -9.7, "upper_mark_eV": -3.3}, "Ga 4p": {"electrons_per_atom": 2.7, "centre_eV": -4.46, "lower_mark_eV": -6.8, "upper_mark_eV": -1.6}}, "states_at_the_fermi_level_per_eV_per_atom": 1.09, "mean_states_per_eV_per_atom_in_ranges_from_the_fermi_level": {"−1.5 to 0 eV": 1.71, "−0.3 to 0 eV": 0.99, "0 to 0.3 eV": 1.09, "0 to 1.5 eV": 0.66}, "shares_at_the_fermi_level_percent": {"Ni 3d": 90, "Ti 3d": 3, "Ga 4p": 1, "the rest": 6}, "states_at_the_fermi_level_per_eV_per_atom_of_its_element": {"Ti 3d": 0.45, "Ni 3d": 1.12, "Ga 4s": 0.035, "Ga 4p": 0.21}}, "ground_state": {"method": "r²SCAN", "program": "our DFT code", "energy_above_hull_meV_per_atom": 45, "magnetic_order": "ferromagnetic"}, "notes_on_the_results": {"notes": ["Within 1.5 eV of the Fermi level the density of states, per eV and atom and averaged over about 0.1 eV, is highest (2.68) at −1.05 eV. Within 1.5 eV of the Fermi level it is lowest (0.41) at +0.65 eV."]}, "run_times": {"this_property": ["Our DFT code, r²SCAN single point with density of states (16 atoms, 245 k-points, 1,690-point k-mesh for the density of states, spin-polarised): 87 s on 16 vCPUs (Intel Xeon)."]}}